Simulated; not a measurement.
{"film": "amorphous In–Ga–Zn oxide (In:Ga:Zn = 1:1:2)", "defect": "an oxygen vacancy", "method": "Plane-wave PAW DFT in VASP 6.6.1, with the potentials In_d, Ga_d_GW, Zn, O and H, at 450 eV, in a periodic amorphous cell of about 72 metal atoms, made self-consistent at the one k-point (¼, ¼, ¼). Each run begins with a rough one in PBEsol, which in a charged cell gives a BRMIX warning, as it starts from neutral atoms. Every run is a single point at a structure that r²SCAN relaxed in our DFT code, in a cell that a learned potential had quenched. A defect's structure is a minimum from a search about one site. It needn't be the lowest there, nor its charge the stable one. The cell has one defect for about 100 O, and a uniform background cancels any charge. Its O are matched to the perfect film's by the least movement, which also names any vacant site, and a distance from the defect is from the nearest of that site and its H. r²SCAN and LAK are meta-GGAs, and HSE06 is a screened hybrid. A quadrupole coupling, as NMR sees it, is C_Q = eQV_zz/h, where V_zz is the largest principal value in size of the electric field gradient at the nucleus, with the atoms at rest and no spin. η is that tensor's asymmetry, from 0 to 1, and near 1 the sign of C_Q means little. Q is 2.85783 for ²H, −25.58 for ¹⁷O, 772 for ¹¹⁵In, 107 for ⁷¹Ga and 122 for ⁶⁷Zn, in mb (Pyykkö, Mol. Phys. 116, 1328, 2018), the last good to 8%. The cores are frozen, so their polarisation is left out. The atoms described are any H, any hydroxyl's O, the nearest metal to any H on metal and, where electrons are trapped, the nearby metal or pair of metals whose spheres gain most s electrons in r²SCAN. Beside an H, those must also match the metals that hold the electrons in our DFT code. If that leaves no O or no metal, the most changed one is added, which is that within 4 Å whose 1s level the defect moves most, up or down. In, Ga and Zn count as bonded to O within 2.65, 2.35 and 2.5 Å, and to H within 2.45, 2.2 and 2.25, and H to O within 1.3.", "film's_making": "The film is modelled by 8 cubic, periodic and stoichiometric cells of 162 atoms, with no surface and no hydrogen of their own. A learned potential cooled each from a melt, at 30 K/ps from 1,900 to 700 K, at no pressure. Most compositions were cooled more slowly, but those like this one then tend to crystallise. r²SCAN relaxed the cells to zero pressure, though a cube keeps a shear stress of about 1 GPa, and aged them: it put a vacancy (neutral, and +2) or a proton at each O, or a hydride beside each metal atom, relaxed, undid that and relaxed again, and kept any form that was over 0.04 eV lower with no O–O or metal–metal bond. A wider search can still find lower ones. A sputtered or ALD film isn't made so, and its structure may differ.", "known_errors": "Against PySCF's r²SCAN with all electrons in 11 small molecules, the gradients at In, Ga and Zn were on average 10 to 12% too small with the usual potentials, and 2 to 4% with semicore ones, which free the next s and p shells. With either they were about 4% too small at O, and 3% too large at H. In four cells of amorphous InGaZnO₄, semicore potentials raised In's by 10%, Ga's by 9% and Zn's by 4%. No value here is corrected for that. In five defects' cells with the usual potentials, a cutoff of 600 eV or four k-points moved an element's in r²SCAN by under 1% on average. No larger cell was tried, and no second code has repeated a film.", "lab_check": "Against seven measured couplings of Zn, Ga and O in crystalline oxides and hydroxides, r²SCAN's median miss was 20%, which misses our bar of 15%, LAK's 20% and HSE06's 18%. r²SCAN's were 20 to 26% too small at three Ga, 43% at the one Zn, and up to 17% too large at three O. With semicore potentials, which we tried afterwards, its median miss was 18%. We found none at In or H, or in a film.", "series": "Quadrupole couplings: oxygen vacancies in amorphous In–Ga–Zn oxide (In:Ga:Zn = 1:1:2)", "cell": {"name": "cell 5, site 118", "atoms_with_no_defect": "In18 Ga18 Zn36 O90", "side_Å": 12.83, "film's_density_g/cm³": 5.67}, "charge": "+2", "metals_about_the_vacant_site_in_the_perfect_film": "InGaZn", "atoms_within_4_Å_of_the_defect_or_described_below,_by_their_numbers_in_this_cell,_xyz_in_Å": "the vacant site: 0.00 0.00 0.00; O 145: -0.49 1.06 1.38; In 0: -0.28 -1.95 -0.90; Ga 22: -0.88 2.14 0.05; Zn 61: -1.63 -0.50 1.72; O 128: 1.10 -2.14 0.58; O 89: -2.08 -1.67 0.23; O 124: -2.36 1.48 -0.87; O 122: -1.34 -1.08 -2.46; O 74: 2.39 1.62 1.26; Zn 41: -2.81 -0.39 -1.47; O 111: 0.51 3.22 -0.46; Zn 47: 1.02 -1.86 2.56; O 149: -0.44 -0.72 3.23; Ga 23: 3.27 1.50 -0.32; O 101: -3.29 0.57 1.72; In 1: -0.27 1.51 3.43; O 160: 2.82 1.61 -2.13; Zn 46: 1.53 3.39 1.24", "nuclei": [{"nucleus": "¹⁷O of atom 128", "is": "the most changed O within 4 Å", "neighbours_(and_how_many_O_each_metal_has)": "Ga at 1.87 Å (4 O), Zn at 2.00 Å (4 O), In at 2.04 Å (4 O)", "from_the_defect_Å": 2.48, "in_the_perfect_film": "Ga at 1.82 Å (4 O), Zn at 1.95 Å (4 O), In at 2.11 Å (5 O)", "moved_from_there_Å": 0.36, "in_the_perfect_film_in_r²SCAN": {"C_Q_MHz": 4.5, "η": 0.12}, "C_Q_MHz": {"r²SCAN": 5.85, "LAK": 5.43, "HSE06": 6.08}, "η": {"r²SCAN": 0.71, "LAK": 0.73, "HSE06": 0.71}}, {"nucleus": "¹¹⁵In of atom 0", "is": "the most changed metal within 4 Å", "neighbours": "O at 2.04, 2.05, 2.07 and 2.14 Å; nearest metal Zn at 3.03 Å", "from_the_defect_Å": 2.16, "in_the_perfect_film": "O at 2.05, 2.09, 2.11, 2.14 and 2.20 Å; nearest metal Zn at 2.95 Å", "moved_from_there_Å": 0.13, "in_the_perfect_film_in_r²SCAN": {"C_Q_MHz": 390, "η": 0.23}, "C_Q_MHz": {"r²SCAN": 350, "LAK": 342, "HSE06": 372}, "η": {"r²SCAN": 0.8, "LAK": 0.81, "HSE06": 0.82}}], "other_atoms_within_4_Å": {"columns": "the atom (and its neighbours), its distance from the defect in Å, C_Q in MHz in the perfect film in r²SCAN, the same here in r²SCAN, LAK and HSE06, and η here in r²SCAN", "rows": ["O 145 (InGaZn, was In2GaZn) 1.81 4.77 4.42 4.17 4.56 0.76", "Ga 22 (4 O) 2.32 -24.1 38.2 38.3 39.6 0.31", "Zn 61 (4 O, was 5 O) 2.42 22.2 19.6 19.9 19.9 0.82", "O 89 (InGaZn2) 2.68 -3.00 -2.51 -2.38 -2.60 0.81", "O 124 (In2GaZn) 2.92 -2.17 -3.03 -2.87 -3.09 0.24", "O 122 (InGaZn) 3.00 5.44 5.89 5.41 6.12 0.56", "O 74 (GaZn2) 3.16 5.33 5.75 5.40 5.88 0.58", "Zn 41 (4 O) 3.20 -29.4 -31.5 31.9 -33.0 1.00", "O 111 (Ga2Zn) 3.29 4.11 3.10 2.85 3.21 0.57", "Zn 47 (4 O) 3.33 -20.3 -12.7 -12.9 -13.3 0.87", "O 149 (In2Zn2) 3.34 3.02 2.63 2.48 2.71 0.56", "Ga 23 (4 O) 3.61 -20.8 -21.9 -22.0 -23.1 0.41", "O 101 (In3Zn) 3.76 -1.94 3.34 3.24 3.45 0.47", "In 1 (5 O) 3.76 213 191 188 204 0.64", "O 160 (InGaZn) 3.89 5.41 5.28 4.86 5.45 0.61", "Zn 46 (4 O) 3.92 -10.6 8.1 8.4 8.4 0.62"]}, "run_times": ["r²SCAN ground state, with core levels and field gradients, in VASP, 2 runs (161 to 162 atoms): 559 to 710 s each on 16 vCPUs (AMD EPYC).", "LAK ground state, with core levels and field gradients, in VASP (161 atoms): 1,497 s on 16 vCPUs (Intel Xeon).", "HSE06 ground state, with core levels and field gradients, in VASP (161 atoms): 3,668 s on 16 vCPUs (Intel Xeon)."]}